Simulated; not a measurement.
{"formula": "TbMnO3", "space_group": "Pnma", "property": "relaxed structure and ground state", "method": {"name": "LAK", "program": "VASP 6.6.1", "in_general": "The crystal is relaxed with density functional theory in VASP, a plane-wave PAW code, using LAK, a meta-GGA functional, with spin. DFT starts from a learned potential's guess (PET-MAD or PET-OMat) where that lies near the starting structure, and from the starting structure too where the guess goes far. A few collinear magnetic orders are tried wherever a moment survives, and the relaxation keeps the starting symmetry unless such an order lowers it. All this is at 0 K, for perfectly ordered crystals, without zero-point energy, spin–orbit coupling, a Hubbard U or long-range dispersion forces. VASP gives the energies, forces and stresses, and our own optimiser moves the atoms and the cell, with the stress corrected for the finite cutoff.", "caveats": ["Holding 4f in the core can leave false steps in formation energy against La and Lu, which keep it in the valence. We haven't measured them in LAK. A frozen 4f shell overstates the lanthanides' contraction. In our r²SCAN tests against measured cells, insulators' volumes were typically 2% too large with Pr or Nd and 1 to 2% too small with Dy to Tm, against 0.5% too large with Y, La or Lu.", "Tb's filled 4f level can really lie above the anions' bands, and narrow the gap greatly. Tb₂O₃'s measured optical gap is 3.8 eV (quoted by Gillen et al., arXiv:1208.0503), while in our test HSE06 gave 5.1 with that shell frozen.", "Our PAW files hold the 4f electrons of Tb in the core, as those of a trivalent ion, so its 4f moments and levels are left out unless a method treats that shell by name."]}, "notes": ["Tb is calculated as trivalent, with its 4f electrons held in the core, so their moment and levels are left out.", "Holding 4f in the core can leave false steps in formation energy against La and Lu, which keep it in the valence. We haven't measured them in LAK. A frozen 4f shell overstates the lanthanides' contraction. In our r²SCAN tests against measured cells, insulators' volumes were typically 2% too large with Pr or Nd and 1 to 2% too small with Dy to Tm, against 0.5% too large with Y, La or Lu. Tb's filled 4f level can really lie above the anions' bands, and narrow the gap greatly. Tb₂O₃'s measured optical gap is 3.8 eV (quoted by Gillen et al., arXiv:1208.0503), while in our test HSE06 gave 5.1 with that shell frozen."], "structure": {"cell": {"a": 5.879, "b": 7.468, "c": 5.343}, "sites": [["Tb", "4c", 0.0807, 0.25, 0.484], ["Mn", "4a", 0, 0, 0], ["O", "4c", 0.4621, 0.25, 0.6123], ["O", "8d", 0.1729, 0.5536, 0.7041]], "relaxed_in": "LAK", "starting_structure": "a measured one from the Crystallography Open Database", "before_relaxation": {"space_group": "Pnma", "cell": {"a": 5.856, "b": 7.401, "c": 5.302}, "sites": [["Tb", "4c", 0.081, 0.25, 0.4836], ["Mn", "4a", 0, 0, 0], ["O", "4c", 0.4694, 0.25, 0.6083], ["O", "8d", 0.1733, 0.5523, 0.7085]]}}, "values": {"volume_Å3_per_atom": 11.73, "density_g_per_cm3": 7.41, "formation_energy_eV_per_atom": -3.052, "band_gap_eV": 0.44, "least_direct_gap_eV": 0.44, "magnetic_order_without_4f_moments": "ferromagnetic", "net_spin_moment_without_4f_moments_μB_per_formula_unit": 4.0, "largest_atomic_spin_moment_without_4f_moments_μB": 3.33}, "measured": ["Measured at an unlisted temperature: a = 5.856 Å, b = 7.401 Å and c = 5.302 Å (Blasco et al., Physical Review B 62, 5609, 2000; COD 1525688). The relaxed volume is 2.1% larger. In the measured cell, the relaxed fractional coordinates put every atom within 0.05 Å of its measured place."], "notes_on_the_results": {"notes": ["Relaxed TbMnO₃: space group Pnma, 20 atoms in the primitive cell, 11.73 Å³ per atom, 7.41 g/cm³", "Neighbours: Tb has 8 O at 2.27 to 2.61 Å [1 more O at 3.26 Å]. Mn has 6 O (2 at 1.92, 2 at 1.97 and 2 at 2.25 Å) [MnO₆ octahedron, uneven bonds, angles 86 to 94°]. O1 has 2 Mn at 1.97 Å (142° apart) and 2 Tb at 2.27 and 2.34 Å. O2 has 2 Mn at 1.92 and 2.25 Å and 3 Tb (1 at 2.32, 1 at 2.55 and 1 at 2.61 Å). The shortest Tb–Mn distance is 3.09 Å, Mn–Mn 3.73 Å and Tb–Tb 3.86 Å.", "Formation energy: −3.052 eV per atom, from hcp Tb (space group P6_3/mmc, with weak ferromagnetic 5d moments in LAK), antiferromagnetic δ-Mn (space group Im-3m, not its usual form) and O₂ molecules.", "Magnetism: undecided, since the lowest states are too close to rank with confidence. One has opposed spins and no net moment, and the results here are for another, which is ferromagnetic, with a net moment of 4.00 μB per formula unit (μ₀M = 0.795 T). The pairs that O bridges at over 140° are Mn–O–Mn at 3.73 Å (142°) and 3.97 Å (145°). The moments within atomic spheres, whose radii are about 0.4 of each atom's shortest bond and so grow with it, are Mn 3.33, O2 0.06 μB. Tb's 4f moment is left out, since its 4f electrons are held in the core.", "This is the lowest state found from 18 collinear starts. On the structure relaxed from parallel spins, rougher runs with fewer k-points give the states these energies in meV per Mn, by the share of Mn–Mn pairs that are opposed: half at 3.73 Å and none at 3.97 Å, −0.2; parallel, 0; all at 3.73 Å and none at 3.97 Å, +0.5; half at 3.73 Å and 1/4 at 3.97 Å, +6.7; all at 3.73 Å and all at 3.97 Å, +35. With each relaxed and with the full k-points, the best other state lies 0.2 meV per Mn higher. The gap depends on the order: in LAK and on the same k-points, the other state, with opposed spins and no net moment, has a gap that is 0.76 eV wider. The list leaves out further states, from +6.7 up.", "Band gap (LAK): 0.44 eV, direct, at a point near k = (0, 0, 0.2). Both edges belong to the majority spin. Here k is in the reciprocal axes of the conventional cell."]}, "run_times": {"this_calculation": ["VASP, LAK single point, 11 runs (20 atoms, spin-polarised, light settings): from 5.8 min (36 k-points) to 22 min (64 k-points) on 4 vCPUs, summing to 1.9 h.", "VASP, LAK single point, 20 runs (spin-polarised): from 5.0 min (20 atoms, 36 k-points, light settings) to 90 min (80 atoms, 16 k-points, light settings) on 16 vCPUs, summing to 5.1 h.", "The learned potential PET-OMat, finite-difference Hessian to precondition DFT's relaxation, 3 runs: from 6 s to 10 s (both of those: 20 atoms) on 4 vCPUs (AMD EPYC), summing to 22 s.", "VASP, LAK relaxation, 2 runs (spin-polarised, 4 steps): 11 min (20 atoms, 48 k-points) and 24 min (40 atoms, 12 k-points) on 16 vCPUs (Intel Xeon).", "VASP, LAK relaxation (20 atoms, 96 k-points, spin-polarised, 3 steps): 14 min on 32 vCPUs (AMD EPYC).", "VASP, LAK single point with band energies (20 atoms, 96 k-points, bands at 130 k-points, spin-polarised): 28 min on 16 vCPUs (Intel Xeon).", "Together these used 114 vCPU-hours."]}}